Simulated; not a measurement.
{"formula": "Hf5Al3N", "space_group": "P6_3/mcm", "property": "vacancy", "of": {"defect": "N vacancy", "charge": 0}, "method": {"name": "r²SCAN supercell, relaxed in a fixed cell", "program": "dft", "known_error": "In 25 pure metals the vacancy's energy was 0.3 eV from the measured one on average and up to 1.1 eV off; no alloy or metallic compound was checked, and of magnetic compounds only two oxides, whose O vacancies were 0.3 and 0.9 eV too high."}, "notes": ["It is in a supercell of 54 atoms that repeats every 9.8 Å.", "Its cell was run without spin, so no moment was looked for.", "In the compound the chemical potential of N is at most its element's, and wherever it is lower, the vacancy costs less by as much.", "The values leave out spin–orbit coupling."], "caution": "Some of these results are doubtful; see the notes after them.", "structure": {"cell": {"a": 8.053, "c": 5.651}, "sites": [["Hf", "4d", "1/3", "2/3", 0], ["Hf", "6g", 0.225, 0, 0.25], ["Al", "6g", 0.5962, 0, 0.25], ["N", "2b", 0, 0, 0]], "relaxed_in": "r²SCAN", "starting_structure": "a calculated one from the Materials Project"}, "values": {"formation_energy_with_its_atom_put_in_its_element_eV": 3.59, "the_same_with_no_atom_moved_eV": 4.03, "element_as": "N₂ molecules", "change_of_net_moment_muB": null}, "ground_state": {"method": "r²SCAN", "program": "dft", "energy_above_hull_meV_per_atom": 50, "magnetic_order": "none"}, "notes_on_the_results": {"notes": ["Relaxing moves the nearest atoms: 6 Hf by 0.07 Å outwards on average.", "A learned potential (PET-OMat) finds the crystal itself ready to distort, which may be its own error, so DFT started from the undistorted crystal. Other minima weren't looked for, and one may be lower."]}, "run_times": {"this_property": ["The learned potential PET-OMat, relaxations of a supercell with a vacancy (53 atoms, 1 defect position): 29 s on 16 vCPUs (Intel Xeon).", "r²SCAN relaxation in a fixed cell, 2 runs (3×3×3 k-mesh): 38 s (53 atoms, 7 steps) and 42 s (54 atoms, 5 steps) on 16 vCPUs (AMD EPYC).", "r²SCAN single point, 3 runs: from 20 s (53 atoms, 3×3×3 k-mesh) to 2.4 min (18 atoms, 525 k-points) on 16 vCPUs (AMD EPYC), summing to 4.0 min.", "r²SCAN single point (18 atoms, 81 k-points): 13 s on 4 vCPUs (AMD EPYC).", "Together these used 93 vCPU-minutes.", "Its runs, timed or not, include those on the perfect crystal, but not any shared ones behind its element's energy."]}}